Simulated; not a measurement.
{"formula": "InS", "space_group": "P-6m2", "property": "Seebeck coefficient against doping and temperature", "of": {"carriers": "electrons"}, "method": {"name": "Boltzmann equation at a constant relaxation time, on HSE06's bands with spin–orbit coupling, as our own script fitted them to its levels and r²SCAN's", "program": "The DFT code and BoltzTraP2 26.3.1", "known_error": "In our only tests with gaps over 1 eV in r²SCAN, on three oxides and TiCoSb, whose gaps reach 2.2 eV, it fell short of all 14 measured coefficients, typically by a third. Our checks add no k-points between the lines that a note describes, so a value can occasionally be off by several times what they show, above all where many bands cross near an edge, as in a supercell."}, "notes": ["Each mass is that of one parabolic band with as many electrons and the same conductivity or Seebeck coefficient.", "The values without an axis are for grains of all orientations side by side.", "While one sign of carrier conducts, the coefficient depends on how the relaxation time changes with energy, and not on its length. The second set of values has scattering in proportion to the density of states, which in doped crystals missed measurements by more, nearly always falling short, and sometimes had the wrong sign.", "Doping only moves the Fermi level in the static crystal's bands, which is crude at 10²¹ per cm³. Phonon drag and polarons are left out, and whether the crystal can be so doped or so heated isn't calculated.", "The remaining notes are on the crystal's structure and ground state.", "The gap in r²SCAN+rVV10 is typically 20 to 30% too narrow, by our tests."], "caution": "Some of these results are doubtful; see the notes after them.", "structure": {"cell": {"a": 3.869, "c": 16.24}, "sites": [["In", "2g", 0, 0, 0.0859], ["In", "2h", "1/3", "2/3", 0.4141], ["S", "2g", 0, 0, 0.3421], ["S", "2i", "2/3", "1/3", 0.1579]], "relaxed_in": "r²SCAN+rVV10", "starting_structure": "a guess, made by putting other elements into another crystal's structure, and relaxing or resizing it with learned potentials"}, "values": {"net_doping_per_cm3": [1e+18, 1e+19, 1e+20, 1e+21], "seebeck_coefficient_microvolt_per_K": {"300 K": [-279, -110, -29, null], "600 K": [-370, -184, -64, null], "900 K": [-430, -240, -110, null]}, "seebeck_coefficient_with_scattering_by_density_of_states_microvolt_per_K": {"300 K": [-232, -74, -10, null], "600 K": [-317, -135, -17, null], "900 K": [-368, -178, -31, null]}, "seebeck_coefficient_by_axis_microvolt_per_K": {"a": {"300 K": [-280, -112, -30, null], "600 K": [-371, -186, -68, null], "900 K": [-434, -245, -119, null]}, "c": {"300 K": [-277, -108, -27, null], "600 K": [-366, -180, -55, null], "900 K": [-423, -232, -91, null]}}, "conductivity_over_relaxation_time_1e18_per_ohm_m_s": {"300 K": [0.15, 1.4, 11, null], "600 K": [0.14, 1.3, 10, null], "900 K": [0.13, 1.2, 9.6, null]}, "conductivity_over_relaxation_time_by_axis_1e18_per_ohm_m_s": {"a": {"300 K": [0.14, 1.3, 11, null], "600 K": [0.13, 1.3, 10, null], "900 K": [0.12, 1.2, 9.8, null]}, "c": {"300 K": [0.16, 1.5, 11, null], "600 K": [0.15, 1.4, 11, null], "900 K": [0.13, 1.3, 9.4, null]}}, "undoped_seebeck_coefficient_microvolt_per_K": {"900 K": -393}, "undoped_seebeck_coefficient_with_scattering_by_density_of_states_microvolt_per_K": {"900 K": -888}, "undoped_seebeck_coefficient_by_axis_microvolt_per_K": {"a": {"900 K": -792}, "c": {"900 K": 33}}, "undoped_conductivity_over_relaxation_time_1e18_per_ohm_m_s": {"900 K": 0.00015}, "undoped_conductivity_over_relaxation_time_by_axis_1e18_per_ohm_m_s": {"a": {"900 K": 0.00011}, "c": {"900 K": 0.00022}}, "undoped_carriers_of_each_sign_per_cm3": {"900 K": 840000000000000.0}, "fermi_level_above_the_conduction_band_bottom_eV": {"300 K": [-0.01, 0.08, 0.36, null], "600 K": [-0.09, 0.05, 0.34, null], "900 K": [-0.19, 0.01, 0.31, null]}, "conductivity_mass_in_electron_masses": {"300 K": [0.19, 0.2, 0.26, null], "600 K": [0.21, 0.21, 0.27, null], "900 K": [0.22, 0.23, 0.29, null]}, "seebeck_mass_in_electron_masses": {"300 K": [0.18, 0.19, 0.21, null], "600 K": [0.19, 0.19, 0.23, null], "900 K": [0.2, 0.21, 0.29, null]}, "highest_power_factor_over_relaxation_time_1e10_W_per_m_K2_s": {"300 K": 1.7, "600 K": 9.2, "900 K": 26}, "doping_at_that_power_factor_per_cm3": {"300 K": 7e+18, "600 K": 2e+20, "900 K": 3e+20}, "seebeck_coefficient_at_that_power_factor_microvolt_per_K": {"300 K": -134, "600 K": -69, "900 K": -107}, "with_a_coefficient_of_at_least_100_microvolt_per_K": {"highest_power_factor_over_relaxation_time_1e10_W_per_m_K2_s": {"600 K": 4.7}, "doping_at_that_power_factor_per_cm3": {"600 K": 2e+19}, "seebeck_coefficient_at_that_power_factor_microvolt_per_K": {"600 K": -134}}, "gap_of_these_bands_eV": 1.66}, "ground_state": {"method": "r²SCAN+rVV10", "program": "dft", "energy_above_hull_meV_per_atom": 14, "magnetic_order": "none"}, "notes_on_the_results": {"notes": ["The bands are r²SCAN's, corrected by a fit to HSE06's own levels at 40 k-points. Near the edges the fit misses a point that is left out of it by about 1 meV, on average.", "The bands have a gap of 1.66 eV, against a gap of 1.24 eV in r²SCAN with spin–orbit coupling.", "The sums count the calculated bands' states within 1.2 eV of the band edges, with BoltzTraP2's limit on the Fermi function's argument (fd._FD_XMAX) set to 60. For the second set, our script finds the mean squared velocity at each energy in bins of 0.005 meV, on up to eight randomly shifted k-meshes.", "BoltzTraP2 interpolated the bands from 166 k-points that symmetry leaves distinct, and misses further points near the edges by about 1 meV. The crystal's lattice planes lie up to 16.2 Å apart, so each k-point near a band edge was put on a line of 12 across the zone, at right angles to those planes. As a check, the sums were repeated with lines of half as many, and with a Fourier series that is smoother from one line to the next, each time with other random shifts. That changes the given tables of Seebeck coefficients and conductivities by 4% or less, with a coefficient's size taken as at least 86 μV/K and at most 500.", "The undoped values hang on the gap, and the coefficient above all on the assumption that electrons and holes have the same relaxation time. At 900 K they hold only for a perfect crystal, since a real one's defects can outnumber so few carriers. At 300 and 600 K so few carriers cross the gap that they aren't given.", "A null Seebeck coefficient at one doping is where the Fermi level would lie over 0.5 eV beyond the gap, which wasn't calculated.", "The highest power factor is sought among the dopings of 10¹⁷ to 10²¹ per cm³ that give the coefficient the carriers' own sign, and leave the Fermi level within 0.5 eV of the gap. At 600 and 900 K it is still rising at one of those limits. At 600 K its coefficient is under 100 μV/K in size, so the carriers' own conduction of heat would leave a poor thermoelectric.", "The remaining notes are on the crystal's structure and ground state.", "The crystal lies 14 meV per atom above another structure of this formula, a measured one (COD 1540925) in space group Pnnm."]}, "run_times": {"this_property": ["r²SCAN single point, 2 runs (8 atoms): 7 s (72 k-points) and 17 s (300 k-points) on 4 vCPUs (AMD EPYC).", "r²SCAN single point with band energies, 2 runs (8 atoms, 72 k-points): 10 s (bands at 3 k-points) and 18 s (bands at 56 k-points) on 4 vCPUs (AMD EPYC).", "r²SCAN+SOC single point with band energies, 3 runs (8 atoms, 72 k-points): from 5 s (bands at 23 k-points) to 19 s (bands at 28 k-points) on 16 vCPUs, summing to 32 s.", "r²SCAN+SOC single point with band energies (8 atoms, 72 k-points, bands at 10 k-points): 34 s on 4 vCPUs (Intel Xeon).", "Gaussian-process model of a hybrid's correction to the bands, 3 runs: 1 s each on 4 vCPUs (Intel Xeon), summing to 3 s.", "HSE06+SOC single point with band energies, 2 runs (8 atoms, 50 k-points, light settings): 4.5 min (bands at 12 k-points) and 7.8 min (bands at 18 k-points) on 16 vCPUs (Intel Xeon).", "r²SCAN+SOC single point with band energies (8 atoms, 72 k-points, bands at 103 k-points): 39 s on 16 vCPUs (Intel Xeon).", "BoltzTraP2, band interpolation and Boltzmann transport, 3 runs (8 atoms, 10 bands): from 14 s to 15 s (both of those: 166 irreducible k-points) on 4 vCPUs (AMD EPYC), summing to 43 s.", "Together these used 3.7 vCPU-hours."]}}